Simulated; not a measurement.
{"formula": "Cu2MnSnTe2S2", "space_group": "C2", "property": "band gap and magnetic moments under pressure", "method": {"name": "r²SCAN, from cells of slightly less and more volume with the shape and atoms relaxed, at 0 K", "program": "dft", "known_error": "In our tests of r²SCAN on nine mostly stiff crystals without moments, the gap's dE/d ln V was on average 1.0 eV from the measured one and its dE/dP 7 meV per GPa, though a soft crystal's error per GPa can be many times that, and those tests say nothing of a magnet's slopes."}, "notes": ["The slopes leave out spin–orbit coupling, which can change them.", "The remaining notes are on the crystal's structure and ground state.", "r²SCAN can choose the wrong magnetic order, or give one to a crystal that really has none."], "caution": "The crystal's structure or ground state is in some doubt; see the notes after the results.", "structure": {"cell": {"a": 12.873, "b": 5.808, "c": 5.839, "beta": 116.17}, "sites": [["Cu", "4c", 0.2499, 0, 0.3007], ["Mn", "2a", 0, 0.4508, 0], ["Sn", "2b", 0, 0.0262, 0.5], ["Te", "4c", 0.1405, 0.7433, 0.8964], ["S", "4c", 0.1335, 0.2531, 0.3818]], "relaxed_in": "r²SCAN", "starting_structure": "a calculated one from the Open Quantum Materials Database"}, "values": {"gap_slope_with_pressure_meV_per_GPa": 25.9, "gap_slope_with_log_volume_eV": -1.51, "least_direct_gap_slope_with_log_volume_eV": -1.51, "log_moment_slope_with_log_volume": 0.12, "hydrostatic_bulk_modulus_GPa": 58.4}, "ground_state": {"method": "r²SCAN", "program": "dft", "energy_above_hull_meV_per_atom": 72, "band_gap_eV": 0.35, "band_gap_with_spin_orbit_eV": 0.32, "magnetic_order": "antiferromagnetic"}, "notes_on_the_results": {"notes": ["With 1% less and more volume (steps of 0.01 in ln V), and the shape and atoms relaxed, in the same magnetic order, the pressure changes by +0.60 and −0.57 GPa, which is a bulk modulus of 58.4 GPa. Each 1% of volume changes a by 0.33%, b by 0.35% and c by 0.35%, and the angles too.", "The r²SCAN gap changes by +15 meV when squeezed and by −15 meV when stretched, so dE/d ln V is −1.51 eV and dE/dP is 25.9 meV per GPa.", "The gap stays direct, so the least direct gap has nearly the same slope.", "The integral of the spin density's size, which is 0.61 μB per atom, changes by −0.12% when squeezed and by +0.12% when stretched, so d ln m/d ln V is 0.12.", "The remaining notes are on the crystal's structure and ground state.", "Without a U, the gap in r²SCAN of a compound with moments on an open d shell can be several times too narrow."]}, "run_times": {"this_property": ["r²SCAN relaxation in a fixed cell, 7 runs (16 atoms, 120 k-points, spin-polarised): from 19 s (1 step) to 63 s (5 steps) on 16 vCPUs (AMD EPYC), summing to 5.6 min.", "r²SCAN single point with band energies, 3 runs (16 atoms, 120 k-points, bands at 40 k-points, spin-polarised): 31 to 44 s each on 16 vCPUs (AMD EPYC), summing to 1.9 min.", "Together these used 2.0 vCPU-hours."]}}